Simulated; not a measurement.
{"formula": "CuMn4GaSe8", "space_group": "F-43m", "property": "magnetocrystalline anisotropy and orbital moments", "method": {"name": "r²SCAN with spin–orbit coupling, by second variation with a local stand-in for r²SCAN's exchange–correlation kernel in the spins' response", "program": "dft", "known_error": "We haven't tested its orbital moments against measurements."}, "notes": ["Orbital moments are means over a site's atoms, within atomic spheres, in second variation, and positive where parallel to the atom's spin.", "The finest k-mesh has 125 points, with 165 empty bands and a smearing of 0.1 eV.", "An element's sites are numbered as they come in the structure.", "The remaining notes are on the crystal's structure and ground state.", "Without a U, r²SCAN can turn an insulating sulfide or selenide with moments into a metal, as r²SCAN did GaV₄S₈ in our tests, though most such metals had no gap in HSE06 either.", "r²SCAN can give a metal moments that are too large, or that the real one lacks, and can choose the wrong order."], "caution": "The crystal's structure or ground state is in some doubt; see the notes after the results.", "values": {"anisotropy_constant_MJ_per_m3": null, "spin_magnetisation_T": 0.62, "orbital_moments_μB": {"spins along a": {"Cu": 0.011, "Mn": 0.015, "Se1": 0.006, "Se2": 0.012}}}, "structure": {"cell": {"a": 10.613}, "sites": [["Cu", "4a", 0, 0, 0], ["Mn", "16e", 0.6293, 0.6293, 0.6293], ["Ga", "4c", 0.25, 0.25, 0.25], ["Se", "16e", 0.3826, 0.3826, 0.3826], ["Se", "16e", 0.8701, 0.8701, 0.8701]], "relaxed_in": "r²SCAN", "starting_structure": "a calculated one, made by putting other elements into a structure from the Materials Project or the Crystallography Open Database and relaxing it with the learned potential PET-OMat"}, "ground_state": {"method": "r²SCAN", "program": "dft", "energy_above_hull_meV_per_atom": 20, "magnetic_order": "ferromagnetic"}, "notes_on_the_results": {"notes": ["Spin–orbit coupling is added to the collinear state by second variation. In r²SCAN the spin moments within atomic spheres are Cu −0.17, Mn 3.98, Ga 0.06, Se1 −0.05, Se2 −0.12 μB.", "The crystal and its order are cubic, so to second order in the coupling no direction is favoured. The fourth-order constant that is left isn't calculated. In a metal it is usually some hundredths of a MJ/m³, but can be much more where an atom has a large orbital moment.", "The remaining notes are on the crystal's structure and ground state.", "The Mn ions lie on a symmetry axis and, by a rough count from the net moment, may have their d level partly filled, and no run started from a Jahn–Teller distortion that alternates from ion to ion. So r²SCAN could have missed a gap that needs such a distortion, or an order of the orbitals or charges."]}, "run_times": {"this_property": ["r²SCAN single point with force-theorem magnetic anisotropy (14 atoms, 5×5×5 k-mesh, spin-polarised): 2.0 min on 4 vCPUs (Intel Xeon)."]}}